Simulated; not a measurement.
{"formula": "YbAl2", "space_group": "Fd-3m", "property": "relaxed structure and ground state", "method": {"name": "PBE", "program": "VASP 6.6.1", "in_general": "The crystal is relaxed with density functional theory in VASP, a plane-wave PAW code, using PBE, a GGA functional, with spin. DFT starts from a learned potential's guess (PET-MAD or PET-OMat) where that lies near the starting structure, and from the starting structure too where the guess goes far. A few collinear magnetic orders are tried wherever a moment survives, and the relaxation keeps the starting symmetry unless such an order lowers it. All this is at 0 K, for perfectly ordered crystals, without zero-point energy, spin–orbit coupling, a Hubbard U or long-range dispersion forces. VASP gives the energies, forces and stresses, and our own optimiser moves the atoms and the cell, with the stress corrected for the finite cutoff."}, "notes": ["Yb's 4f electrons are in the valence. Functionals often place such levels poorly, and we haven't tested PBE on them."], "structure": {"origin_choice": 2, "cell": {"a": 7.869}, "sites": [["Yb", "8a", 0.125, 0.125, 0.125], ["Al", "16d", 0.5, 0.5, 0.5]], "relaxed_in": "PBE", "starting_structure": "a calculated one from the Materials Project", "before_relaxation": {"space_group": "Fd-3m", "origin_choice": 2, "cell": {"a": 7.973}, "sites": [["Yb", "8a", 0.125, 0.125, 0.125], ["Al", "16d", 0.5, 0.5, 0.5]]}}, "values": {"volume_Å3_per_atom": 20.3, "density_g_per_cm3": 6.19, "formation_energy_eV_per_atom": -0.422, "band_gap_eV": 0.0, "magnetic_order": "none"}, "notes_on_the_results": {"notes": ["Relaxed YbAl₂: space group Fd-3m, 6 atoms in the primitive cell, 20.30 Å³ per atom, 6.19 g/cm³", "Neighbours: Yb has 12 Al at 3.26 Å and 4 Yb at 3.41 Å. Al has 6 Al at 2.78 Å and 6 Yb at 3.26 Å [icosahedron].", "Formation energy: −0.422 eV per atom, from fcc Yb (space group Fm-3m) and fcc Al (space group Fm-3m).", "Magnetism: no moments. No lower state came from starting with parallel spins.", "Band gap (PBE): none, so it is a metal. The density of states at the Fermi level, averaged over about 0.1 eV, is 0.92 per eV per atom."]}, "run_times": {"this_calculation": ["VASP, PBE single point, 4 runs (6 atoms): from 16 s (4×4×4 k-mesh, spin-polarised, light settings) to 45 s (6×6×6 k-mesh, spin-polarised, light settings) on 16 vCPUs (AMD EPYC), summing to 2.0 min.", "The learned potential PET-OMat, finite-difference Hessian to precondition DFT's relaxation (6 atoms): 9 s on 4 vCPUs (AMD EPYC).", "VASP, PBE relaxation (6 atoms, 6×6×6 k-mesh, 3 steps): 68 s on 16 vCPUs (AMD EPYC).", "VASP, PBE single point with band energies (6 atoms, 7×7×7 k-mesh, bands at 45 k-points): 48 s on 16 vCPUs (AMD EPYC).", "Together these used 64 vCPU-minutes."]}}